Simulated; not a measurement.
{"formula": "BaZnInBi2", "space_group": "C2/m", "property": "band gap", "method": {"name": "HSE06, without phonons or spin–orbit coupling, but for the values that name the coupling", "program": "dft", "known_error": "In our tests HSE06 closed several narrow gaps, of up to 0.3 eV, and an optical one of 0.75 eV. A zero can also be false where the real crystal has a lower symmetry."}, "values": {"band_gap_eV": 0.0, "band_gap_with_spin_orbit_eV": 0.0}, "structure": {"cell": {"a": 13.009, "b": 5.252, "c": 9.91, "beta": 102.6}, "sites": [["Ba", "4i", 0.1411, 0, 0.2099], ["Zn", "4i", 0.0977, 0, 0.5589], ["In", "4i", 0.4338, 0, 0.2728], ["Bi", "4i", 0.1543, 0, 0.8541], ["Bi", "4i", 0.3477, 0, 0.5425]], "relaxed_in": "r²SCAN+rVV10", "starting_structure": "a calculated one from the Alexandria database"}, "ground_state": {"method": "r²SCAN+rVV10", "program": "dft", "energy_above_hull_meV_per_atom": 120, "band_gap_eV": 0.0, "band_gap_with_spin_orbit_eV": 0.0, "magnetic_order": "none"}, "notes_on_the_results": {"notes": ["When HSE06 is made self-consistent with spin–orbit coupling, there is still no gap."]}, "run_times": {"this_property": ["HSE06 single point with band energies (10 atoms, 50 k-points, bands at 10 k-points): 48 s on 16 vCPUs (Intel Xeon).", "r²SCAN+SOC single point with band energies (10 atoms, 108 k-points, with a search for the band edges over many further k-points): 71 s on 16 vCPUs (Intel Xeon).", "HSE06+SOC single point with band energies (10 atoms, 50 k-points, bands at 3 k-points): 6.1 min on 32 vCPUs (Intel Xeon).", "r²SCAN single point (10 atoms, 30 k-points): 6 s on 4 vCPUs (Intel Xeon).", "r²SCAN single point (10 atoms, 300 k-points): 17 s on 16 vCPUs (Intel Xeon).", "r²SCAN single point with band energies (10 atoms, 162 k-points, bands at 236 k-points): 28 s on 16 vCPUs (Intel Xeon).", "Together these used 4.0 vCPU-hours."]}}